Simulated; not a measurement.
{"formula": "YMgRh2Si2", "space_group": "P-3m1", "property": "electric field gradients and quadrupole couplings", "method": {"name": "r²SCAN", "program": "dft", "known_error": "In our tests on 74 crystals, 83 quadrupole couplings of various elements lay typically 10% from the measured ones, and within 25% four times in five, though small ones can be far off."}, "notes": ["The gradients are for atoms at rest. Vzz is the tensor's principal value of largest size. A coupling is the size of eQVzz/h, for the isotope's tabulated quadrupole moment Q (Stone, IAEA, INDC(NDS)-0833, 2021)."], "caution": "Some of these results are doubtful; see the notes after them.", "structure": {"cell": {"a": 4.176, "c": 6.671}, "sites": [["Y", "1a", 0, 0, 0], ["Mg", "1b", 0, 0, 0.5], ["Rh", "2d", "1/3", "2/3", 0.3556], ["Si", "2d", "1/3", "2/3", 0.7246]], "relaxed_in": "r²SCAN", "starting_structure": "a calculated one from the Alexandria database"}, "values": {"sites": {"Y": {"Vzz_1e21_V_per_m2": -0.56, "asymmetry": 0.0}, "Mg": {"Vzz_1e21_V_per_m2": 2.33, "asymmetry": 0.0, "Vzz_axis": "along c", "isotope": "25Mg", "quadrupole_coupling_size_MHz": 11.2, "highest_NQR_line_MHz": 3.36}, "Rh": {"Vzz_1e21_V_per_m2": 2.51, "asymmetry": 0.0}, "Si": {"Vzz_1e21_V_per_m2": -0.58, "asymmetry": 0.0}}}, "ground_state": {"method": "r²SCAN", "program": "dft", "energy_above_hull_meV_per_atom": 80, "magnetic_order": "none"}, "notes_on_the_results": {"notes": ["At Y, Rh and Si, a coarser mesh of k-points may change the gradient by up to a quarter, or by 0.04 × 10²¹ V/m² where it is small."]}, "run_times": {"this_property": ["r²SCAN single point with electric field gradients (6 atoms, 4,356 k-points): 11 s on 16 vCPUs (AMD EPYC).", "r²SCAN single point with electric field gradients (6 atoms, 2,250 k-points): 25 s on 4 vCPUs (Intel Xeon).", "Together these used 4.6 vCPU-minutes."]}}